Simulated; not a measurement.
{"material": "amorphous SiO₂/largely crystalline HfO₂ with an oxide layer of Be, at 3.6×10¹⁴ cations/cm²", "family": "thinner and thicker dipole layers between amorphous silica and largely crystalline hafnia", "design": {"dopant": "Be", "codopant": null, "share": 50, "cations": 4}, "added_cations_1e14_per_cm2": {"Be": 3.63}, "method": "Learned potentials made this structure. NEP89 quenched the two films, and PET-MAD relaxed them, and then, with every mass set to 25 u, melted the middle of the stack at 5000 K, held it at 3200 K for 4.5 ps, cooled it to 1400 K in 9 ps and then to 100 K, and relaxed it. r²SCAN at 500 eV (PAW, Γ point, dipole correction) then relaxed it for up to 12 steps, towards 0.12 eV/Å. Atoms tagged 0 stayed where the potentials put them, and those tagged 2 moved as one body. The undoped stacks' and crystalline oxides' values were calculated beforehand in the DFT code, with the same PAW files. A threshold shift is the vacuum step of a blank, which is the same stack with a layer of HfO₂, less this stack's. The blank's layer has as many cations as this one. What HSE06 adds to the blank is taken from a blank with eight. No cell was tested for whether bonds still join the silica to the hafnia.", "check_against_measurements": "At this dose the method failed its check. With La, Al and Y, mean shifts from the blank were 0.165 V off, where predicting no shift gives 0.166, though the three came out in the measured order. From the stack with no layer, which wasn't the check's zero, they were 0.05 V off. The measured values were interpolated or scaled from other doses, and the other elements and quantities are unchecked at this one. No measured shift was compared for Be.", "limits": "There is no silicon channel, gate metal or fixed charge, and the layer was put at the interface by hand. The potentials have no explicit long-range electrostatics. PET-MAD's energies favour large dipoles more than r²SCAN's do, so it probably exaggerates differences between layers. The slab's free faces can set its gap. The melt's height is fixed by an assumed volume for each oxide, which the added thickness mostly repeats.", "note": "This is one small glass. Its step scatters from glass to glass by 0.6 to 1.2 V, depending on the layer, so only the mean of many is a prediction. A state's shares are as the DFT code divides it among the atoms, and another division would give other shares.", "zero_of_the_shifts": "The blank only adds HfO₂ to HfO₂, which should shift nothing, yet its vacuum step lies 0.21 ± 0.05 V from that of the stack with no layer, for an unknown cause. So the zero of these shifts is unsure by about that much, and those from the blank were mostly more negative than the measured ones.", "threshold_shift_of_all_cells_V": {"mean": 0.007, "standard_error": 0.064, "cells": 128, "mean_from_the_stack_with_no_layer": 0.22}, "r2SCAN": {"vacuum_step_hafnia_less_silica_eV": -1.747, "slab_gap_eV": 4.003, "highest_filled_state_shares": {"O": 0.94, "Si": 0.04, "Hf": 0.0, "Be": 0.02}, "lowest_empty_state_shares": {"O": 0.39, "Si": 0.0, "Hf": 0.61, "Be": 0.0}, "threshold_shift_V": -0.091, "largest_force_left_eV_per_angstrom": 0.095, "dopants": {"Be": {"effective_coordination_number": 3.3, "oxygen_bond_angstrom": 1.574, "share_of_its_oxygens_on_Si": 0.62, "share_of_its_oxygens_on_Hf": 0.46}}, "Si_O_Si_bridges": 43, "oxygens_on_one_Si": 11, "O_O_bonds": 0}, "structure_from_the_learned_potentials": {"cell_angstrom": [10.5, 10.5, 27.0], "elements": "O Si Si O O Si Si O O Si O O O O O O Si Si O O O O O Si O O O O O Si O O Si Si Si O O O O O Si O Si O O Si O Si O O O O O O Si Si Si O Si O Si O O O O O Si Si Si O O O O O O O Hf O O Hf Hf O Hf O Hf O O Hf O O O Hf O O Hf O Hf O O Hf O O O O Hf O O O Hf Hf O O O Hf O Hf O Hf O O O Hf O Hf O Hf O O O Hf O O Hf O O Hf O Hf O O O Hf O O Be Be O O O O Be Be", "tags": "01110110100100100000110011110000010110001101001101000110001101001101100012212112121121211212222111121122221221122221211121122112121112212211212211111111", "positions_angstrom": [[3.617, 1.126, 7.272], [0.042, 0.469, 11.608], [10.361, 1.6, 14.629], [10.149, 1.205, 10.195], [2.63, 7.328, 5.445], [6.571, 4.777, 10.914], [3.106, 1.515, 11.33], [6.095, 4.151, 5.682], [4.432, 8.314, 10.932], [1.507, 3.139, 6.068], [9.418, 0.23, 5.899], [1.814, 8.213, 9.797], [2.141, 4.634, 5.829], [0.182, 6.115, 5.891], [6.241, 3.349, 10.109], [10.441, 2.784, 5.736], [6.279, 2.517, 5.872], [1.749, 6.162, 6.221], [7.219, 9.412, 6.751], [8.988, 1.961, 7.822], [3.674, 0.072, 11.854], [1.701, 7.246, 12.37], [2.459, 2.173, 5.171], [8.832, 9.543, 6.852], [6.079, 4.298, 12.427], [9.704, 8.74, 14.12], [7.98, 8.099, 10.187], [2.124, 9.797, 13.988], [9.32, 8.074, 6.455], [2.61, 7.685, 8.541], [4.846, 8.746, 6.212], [6.202, 2.205, 7.471], [6.778, 5.261, 6.673], [7.67, 9.627, 10.776], [9.443, 6.507, 6.827], [1.589, 1.283, 11.94], [9.178, 2.684, 14.687], [1.699, 2.822, 7.663], [9.465, 6.393, 8.458], [7.808, 2.2, 5.421], [1.004, 7.923, 11.123], [5.706, 6.062, 10.49], [3.26, 8.761, 5.988], [10.17, 7.08, 10.867], [5.09, 1.649, 5.156], [9.194, 1.832, 6.197], [2.926, 1.606, 9.745], [6.403, 0.638, 14.412], [9.324, 9.931, 8.35], [8.1, 5.394, 10.634], [3.969, 6.852, 8.854], [2.619, 8.9, 7.466], [6.53, 4.688, 8.172], [0.926, 9.533, 11.666], [5.146, 3.087, 13.051], [3.077, 2.262, 8.299], [6.088, 8.315, 7.118], [6.265, 6.781, 6.628], [8.862, 6.722, 9.986], [10.099, 0.806, 13.196], [3.602, 1.123, 5.641], [4.003, 2.704, 11.919], [8.343, 5.433, 6.328], [1.749, 6.509, 7.829], [7.788, 10.311, 14.211], [6.393, 9.76, 11.689], [5.746, 3.326, 8.549], [9.028, 0.867, 9.038], [5.116, 7.414, 9.84], [5.972, 8.356, 8.751], [3.092, 10.142, 5.138], [4.138, 3.494, 8.399], [4.384, 2.973, 17.47], [0.289, 7.972, 19.838], [0.338, 9.724, 21.793], [10.014, 0.493, 15.797], [1.703, 9.722, 20.318], [1.524, 8.394, 16.209], [6.676, 1.329, 15.932], [6.952, 2.715, 20.337], [0.31, 8.195, 17.788], [5.541, 0.97, 19.848], [8.155, 3.096, 16.331], [3.929, 8.42, 17.064], [9.544, 4.466, 21.429], [9.568, 2.607, 17.744], [8.396, 9.719, 21.858], [0.547, 4.223, 17.696], [2.178, 4.463, 16.448], [8.063, 4.465, 20.05], [6.766, 4.396, 16.064], [6.952, 6.216, 20.336], [3.139, 9.72, 21.853], [8.398, 6.219, 21.858], [1.703, 2.721, 20.316], [6.318, 9.821, 18.18], [5.75, 7.88, 17.644], [6.161, 1.842, 13.358], [6.84, 2.68, 18.168], [6.955, 9.717, 20.332], [1.432, 9.856, 18.266], [3.226, 7.458, 14.679], [5.582, 2.715, 21.809], [5.537, 4.465, 19.85], [1.702, 6.222, 20.318], [2.818, 7.972, 20.034], [9.452, 7.408, 16.483], [8.067, 7.967, 20.045], [9.542, 7.968, 21.428], [5.685, 4.555, 17.681], [6.788, 6.22, 18.284], [5.538, 7.961, 19.85], [8.397, 2.715, 21.862], [9.544, 0.969, 21.427], [5.583, 6.214, 21.809], [3.562, 9.45, 15.38], [0.287, 4.47, 19.837], [5.481, 1.15, 17.659], [9.362, 9.667, 17.738], [7.643, 0.45, 9.779], [0.339, 2.721, 21.794], [3.076, 2.717, 15.902], [4.43, 5.995, 17.173], [4.285, 4.469, 21.43], [5.582, 9.718, 21.799], [2.681, 6.532, 16.341], [1.278, 6.28, 18.084], [2.821, 0.97, 20.032], [9.021, 9.954, 11.698], [4.286, 7.968, 21.43], [4.264, 3.297, 14.418], [6.854, 8.271, 16.069], [0.15, 0.883, 17.756], [2.816, 4.474, 20.034], [0.338, 6.219, 21.795], [8.573, 9.14, 15.852], [0.292, 0.975, 19.836], [4.287, 0.968, 21.429], [3.775, 0.762, 16.457], [1.563, 2.475, 18.081], [8.069, 0.968, 20.042], [1.11, 7.929, 14.128], [3.14, 2.72, 21.845], [3.14, 6.222, 21.85], [9.012, 9.94, 13.295], [2.254, 10.216, 12.522], [5.167, 10.11, 14.45], [1.342, 2.108, 15.014], [9.545, 4.759, 16.503], [0.78, 6.211, 15.071], [4.899, 9.56, 11.581], [9.953, 6.084, 15.834]]}, "structure_after_r2SCAN": {"cell_angstrom": [10.5, 10.5, 27.0], "elements": "O Si Si O O Si Si O O Si O O O O O O Si Si O O O O O Si O O O O O Si O O Si Si Si O O O O O Si O Si O O Si O Si O O O O O O Si Si Si O Si O Si O O O O O Si Si Si O O O O O O O Hf O O Hf Hf O Hf O Hf O O Hf O O O Hf O O Hf O Hf O O Hf O O O O Hf O O O Hf Hf O O O Hf O Hf O Hf O O O Hf O Hf O Hf O O O Hf O O Hf O O Hf O Hf O O O Hf O O Be Be O O O O Be Be", "tags": "01110110100100100000110011110000010110001101001101000110001101001101100012212112121121211212222111121122221221122221211121122112121112212211212211111111", "positions_angstrom": [[3.617, 1.126, 7.272], [0.126, 0.497, 11.634], [10.535, 1.705, 14.66], [10.231, 1.179, 10.19], [2.63, 7.328, 5.445], [6.613, 4.791, 10.894], [3.208, 1.532, 11.335], [6.095, 4.151, 5.682], [4.498, 8.305, 10.964], [1.507, 3.139, 6.068], [9.418, 0.23, 5.899], [1.849, 8.22, 9.817], [2.141, 4.634, 5.829], [0.182, 6.115, 5.891], [6.268, 3.354, 10.104], [10.441, 2.784, 5.736], [6.279, 2.517, 5.872], [1.749, 6.162, 6.221], [7.219, 9.412, 6.751], [8.988, 1.961, 7.822], [3.773, 0.084, 11.845], [1.749, 7.254, 12.411], [2.459, 2.173, 5.171], [8.832, 9.543, 6.852], [6.153, 4.34, 12.419], [9.87, 8.846, 14.206], [8.046, 8.141, 10.216], [2.276, 9.897, 14.015], [9.32, 8.074, 6.455], [2.61, 7.685, 8.541], [4.846, 8.746, 6.212], [6.202, 2.205, 7.471], [6.778, 5.261, 6.673], [7.753, 9.655, 10.846], [9.443, 6.507, 6.827], [1.69, 1.298, 11.942], [9.391, 2.833, 14.728], [1.699, 2.822, 7.663], [9.465, 6.393, 8.458], [7.808, 2.2, 5.421], [1.059, 7.935, 11.159], [5.73, 6.053, 10.454], [3.26, 8.761, 5.988], [10.226, 7.095, 10.872], [5.09, 1.649, 5.156], [9.194, 1.832, 6.197], [2.994, 1.613, 9.755], [6.56, 0.744, 14.477], [9.324, 9.931, 8.35], [8.136, 5.426, 10.637], [3.969, 6.852, 8.854], [2.619, 8.9, 7.466], [6.53, 4.688, 8.172], [1.008, 9.549, 11.711], [5.254, 3.128, 13.069], [3.077, 2.262, 8.299], [6.088, 8.315, 7.118], [6.265, 6.781, 6.628], [8.908, 6.75, 9.994], [10.229, 0.889, 13.238], [3.602, 1.123, 5.641], [4.1, 2.704, 11.962], [8.343, 5.433, 6.328], [1.749, 6.509, 7.829], [7.937, 10.41, 14.28], [6.471, 9.761, 11.756], [5.746, 3.326, 8.549], [9.072, 0.87, 9.05], [5.126, 7.411, 9.835], [5.972, 8.356, 8.751], [3.092, 10.142, 5.138], [4.138, 3.494, 8.399], [4.618, 3.135, 17.496], [0.509, 8.146, 19.91], [0.557, 9.897, 21.864], [10.16, 0.639, 15.859], [1.923, 9.896, 20.39], [1.715, 8.585, 16.255], [6.856, 1.463, 15.981], [7.172, 2.889, 20.408], [0.538, 8.355, 17.854], [5.761, 1.144, 19.92], [8.393, 3.242, 16.39], [4.114, 8.537, 17.11], [9.764, 4.64, 21.5], [9.803, 2.76, 17.811], [8.616, 9.893, 21.93], [0.774, 4.39, 17.759], [2.395, 4.607, 16.507], [8.283, 4.639, 20.121], [7.003, 4.536, 16.126], [7.172, 6.39, 20.408], [3.359, 9.894, 21.924], [8.618, 6.393, 21.93], [1.923, 2.895, 20.387], [6.525, 9.984, 18.248], [5.945, 8.036, 17.71], [6.304, 1.917, 13.391], [7.066, 2.835, 18.231], [7.175, 9.891, 20.404], [1.656, 10.026, 18.335], [3.388, 7.593, 14.722], [5.802, 2.889, 21.88], [5.756, 4.638, 19.922], [1.922, 6.396, 20.39], [3.038, 8.146, 20.106], [9.648, 7.558, 16.602], [8.287, 8.141, 20.116], [9.762, 8.142, 21.5], [5.924, 4.717, 17.737], [7.0, 6.389, 18.358], [5.758, 8.134, 19.921], [8.617, 2.889, 21.933], [9.764, 1.142, 21.499], [5.803, 6.387, 21.88], [3.687, 9.605, 15.457], [0.507, 4.644, 19.908], [5.692, 1.311, 17.716], [9.588, 9.832, 17.825], [7.715, 0.477, 9.848], [0.559, 2.895, 21.865], [3.26, 2.843, 15.984], [4.672, 6.133, 17.183], [4.505, 4.643, 21.502], [5.802, 9.891, 21.871], [2.904, 6.684, 16.395], [1.514, 6.445, 18.157], [3.04, 1.143, 20.104], [9.107, 9.996, 11.772], [4.505, 8.142, 21.502], [4.406, 3.366, 14.451], [7.053, 8.422, 16.155], [0.371, 1.036, 17.814], [3.036, 4.648, 20.106], [0.558, 6.393, 21.866], [8.773, 9.286, 15.944], [0.511, 1.149, 19.908], [4.507, 1.142, 21.5], [3.953, 0.898, 16.554], [1.792, 2.64, 18.144], [8.289, 1.141, 20.113], [1.28, 8.034, 14.166], [3.36, 2.894, 21.916], [3.36, 6.396, 21.921], [9.15, 10.017, 13.372], [2.351, 10.27, 12.534], [5.31, 10.235, 14.541], [1.525, 2.184, 15.087], [9.753, 4.913, 16.591], [0.97, 6.366, 15.196], [4.984, 9.554, 11.598], [10.134, 6.247, 15.929]]}, "run_times": ["melt and quench of 2 cells with the learned potential PET-MAD, 64 runs (152 atoms): 2,042 to 4,110 s each on 4 vCPUs (AMD EPYC, Intel Xeon).", "r²SCAN relaxation, 128 runs (152 atoms): 95 to 919 s each on 16 vCPUs (AMD EPYC, Intel Xeon).", "HSE06 single point, 4 runs (152 atoms): 384 to 696 s each on 16 vCPUs (AMD EPYC, Intel Xeon)."]}